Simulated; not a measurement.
{"formula": "Ti2MnSi2", "space_group": "Immm", "property": "plasma frequency and Fermi velocity", "method": {"name": "r²SCAN", "program": "The DFT code and BoltzTraP2 26.3.1", "known_error": "In our tests on 28 metals, its plasma frequencies missed the measured ones by 13% in the median and were mostly too high, most of all in the magnets Fe and FeSn, at 1.7 and 2.6 times the measured."}, "notes": ["BoltzTraP2 interpolated the bands from 1612 irreducible k-points. The sums over the Fermi surface are at 300 K, without spin–orbit coupling. The plasma frequency is Drude's, unscreened. All electrons are taken to have one mean free path λ, which isn't calculated. Correlations that make electrons heavier are left out.", "These are the figures of the magnetic order that is given, and can change much with that order.", "The remaining notes are on the crystal's structure and ground state.", "r²SCAN can give a metal moments that are too large, or that the real one lacks, and can choose the wrong order."], "values": {"plasma_frequency_eV": 2.08, "rms_fermi_velocity_1e5_m_per_s": 2.91, "resistivity_times_mean_free_path_1e-16_ohm_m2": 35.0, "lowest_plasma_frequency_eV": 1.76, "highest_plasma_frequency_eV": 2.35, "resistivity_times_mean_free_path_along_best_axis_1e-16_ohm_m2": 25.7, "resistivity_times_mean_free_path_along_worst_axis_1e-16_ohm_m2": 50.9}, "structure": {"cell": {"a": 3.722, "b": 5.213, "c": 7.467}, "sites": [["Ti", "4i", 0, 0, 0.2968], ["Mn", "2b", 0, 0.5, 0.5], ["Si", "4g", 0, 0.277, 0]], "relaxed_in": "r²SCAN", "starting_structure": "a calculated one from the Alexandria database"}, "ground_state": {"method": "r²SCAN", "program": "dft", "energy_above_hull_meV_per_atom": 53, "magnetic_order": "antiferromagnetic"}, "notes_on_the_results": {"notes": ["The plasma frequency is 2.35 eV along a, 2.08 along b and 1.76 along c, with a root mean square of 2.08. On their own k-mesh, these sums have 0.28 states per eV and atom at the Fermi level.", "The resistivity times λ is 25.7 × 10⁻¹⁶ Ω m² along a, 36.8 along b and 50.9 along c, with a harmonic mean of 35.0."]}, "run_times": {"this_property": ["r²SCAN single point with band energies, 8 runs (10 atoms, 600 k-points, spin-polarised): from 12 s to 34 s (both of those: bands at 320 k-points) on 16 vCPUs, summing to 2.9 min.", "BoltzTraP2, band interpolation and Boltzmann transport, 4 runs (10 atoms, 12 bands): from 4 s (244 irreducible k-points) to 14 s (1,612 irreducible k-points) on 4 vCPUs (Intel Xeon), summing to 30 s.", "Together these used 48 vCPU-minutes."]}}